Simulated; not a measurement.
{"material": "amorphous Zr₀.₆Hf₀.₄O₂ on monolayer MoS₂", "family": "amorphous insulators on monolayer channels", "design": {"channel": "MoS2", "host": "Zr", "guest": "Hf", "share": 0.4, "nitrogen": 0}, "what": "band alignment of amorphous Zr₀.₆Hf₀.₄O₂ and monolayer MoS₂, as the mean of 16 stacks", "method": "A stack is periodic, with one perfect trigonal prismatic sheet of 12 formula units between the two faces of a film of the insulator. The film was melted and quenched alone by the learned potential PET-MAD, with every mass set to 25 u, and four hydrogens on each face, which extra anions balance (two H₂O in an oxide). Restraints kept it within 21 Å, the anions apart, and each hydrogen on an anion near its face. That potential, with D3's dispersion, laid the sheet on the film and set the stack's height. Then r²SCAN+rVV10 relaxed its atoms for up to about eight steps at Γ, and r²SCAN at one other k-point lined up the sheet and the film's middle by the potentials at their atoms. The insulator's edges are medians over 6 cells of the glass alone, which PET-MAD quenched and r²SCAN relaxed. They are from PBE0 with 1/ε∞ of exact exchange, in one snapshot of PET-MAD's zero-point and 300 K vibrations. The sheet is cut from the 2H crystal, as r²SCAN+rVV10 relaxes that. Its edges are the free sheet's in HSE06, each moved as spin–orbit coupling moves r²SCAN's. The code is our DFT code, but for the crystal, the spin–orbit shifts and the glass's ε∞, which are VASP's. The optical permittivity is from r²SCAN in VASP.", "check_against_measurements": {"summary": "This method failed its check, against 20 barriers for holes by photoemission on MoS₂ and WS₂ of one or more layers. A change of insulator was 1.31 eV off (root mean square), where 0.5 was allowed and predicting no change gives 1.28. The values were 1.0 eV off, and the worst, one each of TiO₂ and ZnO, 2.5 eV. Three changes of channel on silica were 0.95 eV off, against 0.57. Six conduction edges by internal photoemission were from 0.4 eV too low to 1.4 eV too high. These figures are from before hydrogen was tethered to the anions in the melt. The channel's gap, which the barrier for electrons subtracts, is unchecked, as are the density, the permittivity and the bonds.", "properties": {}}, "caveats": ["The barriers rest on the dipoles of the film's faces, which the potential and the assumed amount of hydrogen set, and the standard errors leave that out. The potential feels no long-range field, and nothing keeps a film unpolarised. So a stack's barriers are for the film's middle, between faces whose own can differ by 2 eV. An insulator that is grown on a sheet may meet it quite differently, and its screening of the sheet's gap isn't included.", "A stack has a gap if r²SCAN gives it over 0.3 eV at its one k-point. The others are averaged in, and the mean is unsound if they are the majority.", "By our own rule, a cell is partly crystallised if its cations' strongest Bragg peak is over half a perfect crystal's. Glassy ones have 0.15 to 0.4 of it, and some lie between.", "The hybrid's gaps of these glasses can miss those of real films by about 2 eV either way. Silica's is 9.9 eV against a measured 8.9 (Afanas'ev and Stesmans, 2000).", "The quick quench leaves defects in some films, such as molecules of water, or silicon with under four anions."], "against_photoemission": "This very pair wasn't compared. In the check's ZrO₂ on monolayer MoS₂, the barrier for holes is 1.51 eV below one group's measured value. In the check's ZrO₂ on multilayer MoS₂, the barrier for holes is 0.23 eV above one group's measured value. Those two groups' measurements conflict by about 1.7 eV, once the calculated change with thickness is allowed for. This design may miss by another amount.", "percent_of_stacks_with_a_gap": 100.0, "channel_gap_ev": 2.088, "values": {"electron_barrier_ev": 2.034, "hole_barrier_ev": 1.511, "insulator_gap_ev": 5.633, "density_g_cm3": 6.857, "optical_permittivity": 4.459}, "standard_errors_of_sampling": {"electron_barrier_ev": 0.102, "hole_barrier_ev": 0.1, "insulator_gap_ev": 0.063, "density_g_cm3": 0.102, "optical_permittivity": 0.059}, "standard_deviation_between_stacks_ev": 0.352, "with_the_glass_edges_from": {"r2scan": {"electron_barrier_ev": 1.516, "hole_barrier_ev": 0.649}, "hse06": {"electron_barrier_ev": 1.894, "hole_barrier_ev": 1.357}, "dielectric_dependent_pbe0_at_rest": {"electron_barrier_ev": 2.172, "hole_barrier_ev": 1.578}}, "partly_crystallised_but_counted_with_the_rest": {"stacks": "3 of 16", "cells_of_the_glass": "0 of 6"}, "estimate_for_four_sheets": {"how": "No such stack was calculated. Four free sheets' edges are placed by the potentials at their outermost sheet's atoms, in the monolayer's line-up. They are from a 6×6 k-mesh, which can widen the gap by about 0.1 eV.", "electron_barrier_ev": 2.042, "hole_barrier_ev": 2.051, "channel_gap_ev": 1.541}, "definitions": "The barrier for holes is the channel's valence edge less the insulator's, and that for electrons is the insulator's conduction edge less the channel's. By our own rule, the glass's valence edge passes over one filled level for every 20 anions, which in oxides usually puts it 0.2 to 0.7 eV under the highest, and with nitrogen can put it further. Its conduction edge passes over up to as many empty levels that are spread over fewer than ten atoms.", "run_times": ["r²SCAN and HSE06 on the channel in our DFT code, 2 runs (3 to 12 atoms): 8 to 30 s each on 16 vCPUs (AMD EPYC, Intel Xeon).", "melt, quench and vibrations of the glass with PET-MAD, 6 runs (99 atoms): 1,718 to 1,877 s each on 4 vCPUs (AMD EPYC).", "r²SCAN relaxation of the glass in our DFT code, 6 runs (99 atoms): 141 to 843 s each on 16 vCPUs (AMD EPYC, Intel Xeon).", "levels of the glass in our DFT code, once with HSE06 and twice with dielectric-dependent PBE0, 6 runs (99 atoms): 269 to 452 s each on 16 vCPUs (AMD EPYC).", "melt and quench of the film with PET-MAD, 16 runs (117 atoms): 1,356 to 2,166 s each on 4 vCPUs (AMD EPYC).", "relaxation of the sheet on the film with PET-MAD and D3, 16 runs (153 atoms): 486 to 615 s each on 4 vCPUs (AMD EPYC).", "r²SCAN+rVV10 relaxation of the stack in our DFT code, 16 runs (153 atoms): 66 to 171 s each on 16 vCPUs (AMD EPYC, Intel Xeon)."]}